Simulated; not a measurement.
{"formula": "Pr3Si2O7Cl3", "space_group": "P2_1", "property": "Bader charges", "method": {"name": "r²SCAN, with Bader's analysis of the density", "program": "our DFT code", "known_error": "In our tests on ten compounds of lanthanides with 4f in the core, our DFT code's charge on the lanthanide was 0.03 to 0.08 e higher than VASP's, and no other element's differed by more."}, "notes": ["Sites are numbered by element in the order of the structure's list, and are given only where an element's atoms differ by 0.05 e or more.", "A Bader charge is not an oxidation state: in a salt it's usually smaller, and in an alloy it also counts how the atoms share the space.", "Our own script averages the atoms' charges, and gives any maximum of the density on a bond between two like atoms of a non-metal or metalloid to those atoms.", "The remaining notes are on the crystal's structure and ground state.", "Pr is calculated as trivalent, with its 4f electrons held in the core, so their moment and levels are left out. Its PAW file is pslibrary's, regenerated with an added f projector that was set by agreement with VASP.", "Pr's filled 4f level can really lie above the anions' bands, and narrow the gap greatly.", "The gap in r²SCAN is usually too narrow, unless a real 4f level lies inside it."], "structure": {"cell": {"a": 5.329, "b": 12.132, "c": 7.968, "beta": 110.73}, "sites": [["Pr", "2a", 0.1115, 0, 0.0802], ["Pr", "2a", 0.1755, 0.4775, 0.4697], ["Pr", "2a", 0.3562, 0.7539, 0.7977], ["Si", "2a", 0.2208, 0.1629, 0.4351], ["Si", "2a", 0.4303, 0.0507, 0.8166], ["O", "2a", 0.0445, 0.5943, 0.6925], ["O", "2a", 0.129, 0.289, 0.4026], ["O", "2a", 0.2238, 0.9479, 0.8035], ["O", "2a", 0.2559, 0.1224, 0.638], ["O", "2a", 0.2834, 0.5132, 0.1929], ["O", "2a", 0.4429, 0.112, -0.002], ["O", "2a", 0.47, 0.1253, 0.3759], ["Cl", "2a", 0.0152, 0.755, 0.0048], ["Cl", "2a", 0.2871, 0.8781, 0.4425], ["Cl", "2a", 0.3754, 0.3817, 0.8332]], "relaxed_in": "r²SCAN", "starting_structure": "a measured one from the Crystallography Open Database"}, "values": {"mean_charges_e": {"Pr": 2.28, "Si": 3.32, "O": -1.6, "Cl": -0.76}, "charges_of_unlike_sites_e": {"O1": -1.58, "O2": -1.58, "O3": -1.58, "O4": -1.69, "O5": -1.59, "O6": -1.57, "O7": -1.6}, "mean_basin_volumes_Å3": {"Pr": 17.6, "Si": 2.8, "O": 14.9, "Cl": 26.1}}, "ground_state": {"method": "r²SCAN", "program": "our DFT code", "energy_above_hull_meV_per_atom": 1, "magnetic_order_without_4f_moments": "none"}, "run_times": {"this_property": ["Our DFT code, r²SCAN single point with Bader charges (30 atoms, 80 k-points): 74 s on 16 vCPUs (AMD EPYC)."]}}